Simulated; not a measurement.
{"formula": "HfNb2In", "space_group": "Imm2", "property": "relaxed structure and formation energy", "method": {"name": "r²SCAN", "program": "dft", "known_error": "On alloys and other crystals with few anions or none in our tests, it missed measured formation enthalpies by 0.05 eV per atom and volumes by 1.5% on average. Its competing phases and elements may have used any of our builds. Put on one zero, their energies agreed within 0.13 meV per atom in nine of ten, but about one magnetic run in fifty ended in another state."}, "notes": ["A learned potential took the relaxation's first steps, and DFT finished it. No distortion of lower symmetry was looked for, except any that an order of spins or orbitals brings, so the crystal may be unstable against one.", "The values with spin–orbit coupling rest on a further run, with no atom moved. All the others leave it out.", "The hull is built from a list of measured and predicted phases of these elements, in the same method. Most of those were relaxed by a learned potential and then loosely by DFT, which in a few left the potential's cell as it was.", "In our tests the cohesive energies of 22 transition metals missed by 0.4 eV per atom on average, and a compound carries its elements' errors in proportion.", "The states at the Fermi level are averaged over about 0.1 eV.", "A label such as Nb1 counts that element's sites, in the structure's order.", "The formation energy is relative to hcp Hf, bcc Nb and tetragonal In.", "Our list of phases has no other structure of this formula, so none was compared."], "structure": {"cell": {"a": 3.674, "b": 4.767, "c": 9.017}, "sites": [["Hf", "2a", 0, 0, 0], ["Nb", "2a", 0, 0, 0.4718], ["Nb", "2b", 0, 0.5, 0.7465], ["In", "2b", 0, 0.5, 0.2334]], "relaxed_in": "r²SCAN", "before_relaxation": {"source": "a calculated one from the Alexandria database", "space_group": "Imm2", "cell": {"a": 3.677, "b": 4.776, "c": 9.098}, "sites": [["Hf", "2a", 0, 0, 0], ["Nb", "2a", 0, 0, 0.4704], ["Nb", "2b", 0, 0.5, 0.7459], ["In", "2b", 0, 0.5, 0.2328]]}}, "values": {"formation_energy_eV_per_atom": -0.05, "energy_above_hull_meV_per_atom": 88, "cohesive_energy_eV_per_atom": 5.46, "band_gap_eV": 0.0, "states_at_fermi_level_per_eV_per_atom": 1.03, "unenhanced_sommerfeld_coefficient_mJ_per_K2_per_mol_of_atoms": 2.44, "density_g_per_cm3": 10.08, "volume_Å3_per_atom": 19.74, "magnetic_order": "none", "formation_energy_with_spin_orbit_eV_per_atom": -0.053, "band_gap_with_spin_orbit_eV": 0.0, "states_at_fermi_level_with_spin_orbit_per_eV_per_atom": 1.03, "dimensions_of_bonding": 3, "is_polar": true, "nearest_neighbours_Å": {"Nb–Nb": 2.74, "Hf–Nb": 2.88, "Nb–In": 2.99}, "neighbours": {"Hf": "8 Nb (2 at 2.88, 4 at 3.02 and 2 at 3.30 Å), 4 In (2 at 3.03 and 2 at 3.18 Å) and 2 Hf at 3.67 Å", "Nb1": "4 Nb (2 at 2.74 and 2 at 3.44 Å), 4 In (2 at 2.99 and 2 at 3.21 Å) and 4 Hf at 3.02 Å", "Nb2": "4 Nb (2 at 2.74 and 2 at 3.44 Å), 4 Hf (2 at 2.88 and 2 at 3.30 Å) and 4 In at 3.01 Å", "In": "8 Nb (2 at 2.99, 4 at 3.01 and 2 at 3.21 Å) and 4 Hf (2 at 3.03 and 2 at 3.18 Å)"}, "shortest_distances_of_other_pairs_Å": {"In–In": 3.67}, "lowest_mixture_of_other_formulas": [{"formula": "Nb3In", "space_group": "P4/mmm", "share_of_atoms": 0.429, "formation_energy_eV_per_atom": -0.085, "structure_is_from": "Alexandria"}, {"formula": "Hf2Nb2In", "space_group": "I4/mmm", "share_of_atoms": 0.357, "formation_energy_eV_per_atom": -0.153, "structure_is_by_analogy": true}, {"formula": "Hf3NbIn2", "space_group": "Cmmm", "share_of_atoms": 0.214, "formation_energy_eV_per_atom": -0.215, "structure_is_from": "Alexandria"}], "energy_above_that_mixture_meV_per_atom": 88}, "notes_on_the_results": {"notes": ["No lower state came from starting with parallel or opposed spins."]}, "run_times": {"relaxation_and_ground_state": ["The learned potential PET-MAD, first guess at the structure, which DFT may not use (4 atoms): 11 s on 4 vCPUs (Intel Xeon).", "r²SCAN single point, 14 runs: from 10 s (4 atoms, 480 k-points, light settings) to 45 s (8 atoms, 216 k-points, spin-polarised, light settings) on 4 vCPUs (Intel Xeon), summing to 5.2 min.", "r²SCAN single point, 2 runs (8 atoms, 240 k-points, spin-polarised, light settings): 7 to 21 s each on 16 vCPUs.", "r²SCAN relaxation (4 atoms, 600 k-points, 7 steps): 32 s on 4 vCPUs (Intel Xeon).", "r²SCAN relaxation (4 atoms, 2,880 k-points, 7 steps): 25 s on 16 vCPUs (Intel Xeon).", "r²SCAN single point with band energies (4 atoms, 648 k-points, bands at 408 k-points): 34 s on 4 vCPUs (Intel Xeon).", "r²SCAN single point with density of states (4 atoms, 2,000 k-points): 35 s on 4 vCPUs (Intel Xeon).", "r²SCAN+SOC single point with density of states (4 atoms, 2,000 k-points): 16 s on 16 vCPUs (AMD EPYC).", "Together these used 47 vCPU-minutes."]}}